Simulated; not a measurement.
{"formula": "Pd7ZnP2Te2", "space_group": "I4/mmm", "property": "relaxed structure and formation energy", "method": {"name": "r²SCAN", "program": "dft", "known_error": "On compounds other than oxides and halides in our tests, it missed measured formation enthalpies by 0.06 eV per atom and volumes by 1.6% on average. Its competing phases and elements may have used any of our builds. Put on one zero, their energies agreed within 0.13 meV per atom in nine of ten, but about one magnetic run in fifty ended in another state."}, "notes": ["A learned potential took the relaxation's first steps, and DFT finished it. No distortion of lower symmetry was looked for, except any that an order of spins or orbitals brings, so the crystal may be unstable against one.", "The values with spin–orbit coupling rest on a further run, with no atom moved. All the others leave it out.", "The hull is built from a list of measured and predicted phases of these elements, in the same method. Most of those were relaxed by a learned potential and then loosely by DFT, which in a few left the potential's cell as it was.", "In our tests the cohesive energies of 22 transition metals missed by 0.4 eV per atom on average, and a compound carries its elements' errors in proportion.", "The states at the Fermi level are averaged over about 0.1 eV.", "A label such as Pd1 counts that element's sites, in the structure's order.", "Our list of phases has no other structure of this formula, so none was compared."], "structure": {"cell": {"a": 3.917, "c": 28.248}, "sites": [["Pd", "2a", 0, 0, 0], ["Pd", "4e", 0, 0, 0.1967], ["Pd", "8g", 0, 0.5, 0.0703], ["Zn", "2b", 0, 0, 0.5], ["P", "4e", 0, 0, 0.1149], ["Te", "4e", 0, 0, 0.2933]], "relaxed_in": "r²SCAN", "before_relaxation": {"source": "a calculated one from the Alexandria database", "space_group": "I4/mmm", "cell": {"a": 3.946, "c": 28.514}, "sites": [["Pd", "2a", 0, 0, 0], ["Pd", "4e", 0, 0, 0.1968], ["Pd", "8g", 0, 0.5, 0.0708], ["Zn", "2b", 0, 0, 0.5], ["P", "4e", 0, 0, 0.115], ["Te", "4e", 0, 0, 0.2928]]}}, "values": {"formation_energy_eV_per_atom": -0.417, "energy_above_hull_meV_per_atom": 79, "cohesive_energy_eV_per_atom": 3.87, "band_gap_eV": 0.0, "states_at_fermi_level_per_eV_per_atom": 0.39, "unenhanced_sommerfeld_coefficient_mJ_per_K2_per_mol_of_atoms": 0.92, "density_g_per_cm3": 8.64, "volume_Å3_per_atom": 18.06, "magnetic_order": "none", "formation_energy_with_spin_orbit_eV_per_atom": -0.415, "band_gap_with_spin_orbit_eV": 0.0, "states_at_fermi_level_with_spin_orbit_per_eV_per_atom": 0.38, "dimensions_of_bonding": 3, "is_polar": false, "nearest_neighbours_Å": {"Pd–P": 2.31, "Pd–Te": 2.73, "Pd–Zn": 2.77}, "neighbours": {"Pd1": "4 Zn at 2.77 Å and 8 Pd at 2.79 Å [cuboctahedron]", "Pd2": "1 P at 2.31 Å and 5 Te (1 at 2.73 and 4 at 2.78 Å) [PdPTe₅ octahedron, angles 84 to 96°]", "Pd3": "2 P at 2.33 Å (114° apart), 6 Pd (4 at 2.77 and 2 at 2.79 Å) and 2 Zn at 2.79 Å", "Zn": "12 Pd (4 at 2.77 and 8 at 2.79 Å) [cuboctahedron]", "P": "5 Pd (1 at 2.31 and 4 at 2.33 Å)", "Te": "5 Pd (1 at 2.73 and 4 at 2.78 Å) [TePd₅ square pyramid]"}, "shortest_distances_of_other_pairs_Å": {"Zn–Zn": 3.92}, "lowest_mixture_of_other_formulas": [{"formula": "Pd3P", "space_group": "Pnma", "share_of_atoms": 0.667, "formation_energy_eV_per_atom": -0.509, "structure_is_from": "the Materials Project"}, {"formula": "ZnTe", "space_group": "F-43m", "share_of_atoms": 0.167, "formation_energy_eV_per_atom": -0.568, "structure_is_from": "the Materials Project"}, {"formula": "Pd3Te2", "space_group": "R32", "share_of_atoms": 0.104, "formation_energy_eV_per_atom": -0.398, "structure_is_from": "OQMD"}, {"formula": "PdTe2", "space_group": "P-3m1", "share_of_atoms": 0.062, "formation_energy_eV_per_atom": -0.334, "structure_is_from": "the Materials Project"}], "energy_above_that_mixture_meV_per_atom": 79}, "notes_on_the_results": {"notes": ["Through its 1 P and 5 Te, Pd2 shares edges with 8 Pd, and corners with 8 Pd (Pd–P/Te–Pd 123 to 168°). Through its 2 P, Pd3 shares corners with 8 Pd (Pd–P–Pd 73 to 123°). That count leaves out Zn.", "The formation energy is relative to fcc Pd (ferromagnetic in r²SCAN, unlike the real metal; the moments lower that metal by about 10 meV per Pd atom), hcp Zn, black P (measured enthalpies usually start from red P or else from white P, which lies higher) and trigonal Te.", "No lower state came from starting with parallel spins."]}, "run_times": {"relaxation_and_ground_state": ["The learned potential PET-MAD, first guess at the structure, which DFT may not use (12 atoms): 12 s on 4 vCPUs (Intel Xeon).", "r²SCAN single point, 5 runs (12 atoms): from 16 s (243 k-points, light settings) to 40 s (400 k-points) on 4 vCPUs (Intel Xeon), summing to 2.3 min.", "r²SCAN relaxation, 2 runs (12 atoms): 15 s (400 k-points, 4 steps) and 17 s (200 k-points, 5 steps) on 16 vCPUs.", "r²SCAN single point with band energies (12 atoms, 200 k-points, bands at 119 k-points): 13 s on 16 vCPUs (Intel Xeon).", "r²SCAN single point with density of states (12 atoms, 81 k-points, 648-point k-mesh for the density of states): 37 s on 4 vCPUs (Intel Xeon).", "r²SCAN+SOC single point with density of states (12 atoms, 81 k-points, 648-point k-mesh for the density of states): 39 s on 16 vCPUs (Intel Xeon).", "Together these used 35 vCPU-minutes."]}}